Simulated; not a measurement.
{"step": "SiH3Cl* → SiH2Cl* + H*", "covered_by": "Cl*, 10 in the cell, or 8.1 a nm²", "face": "tetragonal MoSi₂(112)", "about": "Part of a network of reactions for the thermal atomic layer deposition of MoSi2 on itself. The slab was cut from the crystal at rev-vdW-DF2's lattice (a = 3.215, c = 7.867 Å), and is 8.3 Å thick, with its lowest 57% of atoms held and Si outermost. In rev-vdW-DF2 it had the lowest surface energy of 19 endings of 9 low-index faces that aren't polar, each in its smallest cell, at chemical potentials midway between those of the film's equilibria with its two neighbouring solids. In rev-vdW-DF2's tests of this slab with Cl, CO and an adatom, a finer k-mesh than the energies' moved an energy of adsorption by up to 0.02 eV (1.8%), a wider cell (where the site was the same) by 0.03 eV (2.3%), and more held layers by 0.09 eV (7.4%), where the percentages are of those energies' mean size. Its outer atoms shift off their symmetric places, in patterns that lie within 0.02 eV a cell of one another. The film is taken to be this form of the crystal, though it may grow in another, or be amorphous.", "method": "Plane-wave PAW DFT in our DFT code. rev-vdW-DF2 made the structures and vibrations, from starts that learned potentials proposed, and r²SCAN+rVV10, optB88-vdW and RPBE are single points on those structures. optB88-vdW is close kin to rev-vdW-DF2, so their agreement shows little. RPBE has no dispersion, so it binds large fragments too weakly, to the slab and to each other. A star marks what is adsorbed. Energies are electronic, with no zero-point energy unless they say so. PET-MAD ran with D3 dispersion. The slab is Mo24Si60, with its lowest 48 atoms held, in a cell of 1.24 nm² by 25 Å, with a dipole correction. Its k-mesh is 2×2 shifted for structures and 3×3 for energies, which are extrapolated from a Gaussian smearing of 0.2 eV. Each energy had a search for lower electronic states. rev-vdW-DF2's also tested for a magnet, and the other methods have spin only where it found one. In a bond or a structure the slab's atoms are marked (s) and the layer's (l), and z is from the slab's highest atom under the layer alone. Atoms count as bonded within 1.22 times the sum of their covalent radii plus 0.1 Å, and hollows of different stacking aren't told apart. Wavenumbers are with the slab held still, so by the reduced mass the stretch of a bond to one of its atoms is too low, by up to about half where that atom is much the lighter. The layer is held still too, so the stretch of a heavy atom's bond to one of its light atoms can be several times too low. The layer's copies are spectators, and whatever the equation names is added to them. Every structure has that same count, which stay whole on the slab but are arranged anew, and its energy is taken against the layer alone, as its own search arranged it, which needn't be the lowest way. What is added can squeeze the spectators into the rest of a small cell, which can cost more than on a wide face at this coverage. Only a metal atom that is added, bare or in a complex, may bond to spectators, and not if one of its ligands is their like. Any other bond to one counts as another species, and so as another step. Whether such a layer would form, or last at a process's temperature, isn't tested here. Each reactant and product is at its lowest found, in a cell of its own with the whole layer. But SiH3Cl* was sought by landing the free molecule, so a lower form may lie behind a barrier. A path may pass through such a form, and the values still count from the given one.", "the_layer_alone_in_rev-vdW-DF2": {"copies_by_their_bonds": {"Cl to 1 Si": 7, "Cl to 1 Mo and 1 Si": 3}, "it_rebuilds_the_face": "It moves atoms of the slab by up to about 1.3 Å."}, "search": "The learned potential PET-MAD began 18 scans and 40 guesses with the bonds half made, tried tops in 112 further arrangements of the spectators, and refined the lowest. DFT tried 2 of its lowest paths, and a lower one may exist. Moves between sites, of the spectators too, are taken to be faster than the step.", "known_errors": ["Against 15 barriers of small molecules on Ru, Rh, Ir and NiAl, derived from measurements (three are those of functionals that match molecular beams, one of them RPBE), the mean absolute error was 0.41 eV (46% of the mean size) in rev-vdW-DF2, 0.50 (55%) in r²SCAN+rVV10, 0.35 (39%) in optB88-vdW and 0.16 (18%) in RPBE. On average rev-vdW-DF2 put the 7 from the gas 0.56 eV (77%) too low, the 5 splittings on the surface 0.29 eV (31%) too low and the 3 recombinations 0.28 eV (22%) too high. In rev-vdW-DF2, 29 differences between them of over 0.2 eV (0.87 on average) were 58% off, and 86% had the right sign. So rev-vdW-DF2 missed our pass mark (0.2 eV and 25%, with differences under 50% off and 85% right in sign). RPBE met it. Trends between faces are barely tested. No measured case had a halogen, a precursor or a large ligand, or was on Mo or a silicide.", "That check is of clean faces. Among spectators only two values were checked, water's binding among O on Ru and CO's barrier to burning among O on Rh (with 0.44 of a layer, against the measured 0.5), and the mean absolute error was 0.18 eV (20% of the mean size) in rev-vdW-DF2, 0.33 (37%) in r²SCAN+rVV10, 0.18 (21%) in optB88-vdW and 0.27 (30%) in RPBE. These are too few for a pass.", "A lower arrangement may exist. A fragment that is no step's reactant has seldom had such a start.", "Of 161 random states and tops on covered faces, a search twice as long from another seed found one lower by over 0.1 eV for 29 (18%), by 1.12 eV at most, and only a higher one for 25. It found one for 1 of the 2 that had none.", "In 14 random cases with no spin in the narrower cells, VASP's r²SCAN+rVV10 gave the saddles' heights over their two ends within 0.008 eV of this program's on average (1.0% of their mean size), and 0.04 eV at worst."], "outcome": "The top is a saddle that was converged on DFT's forces, with a negative curvature along its mode. DFT relaxations from its two sides gave the structures before and after it. Those could stop at 0.05 eV/Å, so either may be a shelf and no true minimum.", "top_above_the_reactants_eV": {"covered": {"rev-vdW-DF2": 1.76, "r²SCAN+rVV10": 1.8, "optB88-vdW": 1.82, "RPBE": 2.35, "range": "0.59 eV, 31% of their mean size (0.06 eV without RPBE)"}, "clean": {"rev-vdW-DF2": 0.33, "r²SCAN+rVV10": 0.36, "optB88-vdW": 0.41, "RPBE": 0.34}}, "top_above_the_free_molecule_eV": {"covered": {"rev-vdW-DF2": 1.42, "r²SCAN+rVV10": 1.45, "optB88-vdW": 1.37, "RPBE": 2.62, "range": "1.25 eV, 73% of their mean size (0.08 eV without RPBE)", "signs": "agree"}, "clean": {"rev-vdW-DF2": -0.01, "r²SCAN+rVV10": 0.01, "optB88-vdW": 0.01, "RPBE": 0.48}}, "top_above_the_products_eV": {"covered": {"r²SCAN+rVV10": 1.44, "optB88-vdW": 1.23, "RPBE": 1.32}, "clean": {"rev-vdW-DF2": 1.41, "r²SCAN+rVV10": 1.6, "optB88-vdW": 1.49, "RPBE": 1.44}}, "reaction_energy_eV": {"covered": {"r²SCAN+rVV10": 0.35, "optB88-vdW": 0.59, "RPBE": 1.03, "signs": "agree"}, "clean": {"rev-vdW-DF2": -1.08, "r²SCAN+rVV10": -1.24, "optB88-vdW": -1.08, "RPBE": -1.09}}, "rise_of_the_top_from_the_clean_face_eV": {"rev-vdW-DF2": 1.43, "r²SCAN+rVV10": 1.44, "optB88-vdW": 1.36, "RPBE": 2.14, "range": "0.78 eV, 49% of their mean size (0.08 eV without RPBE)", "signs": "agree"}, "rates": {"about": "By transition-state theory, at kT/h over the highest in free energy of the top and the two sides, with no tunnelling, diffusion or count of equivalent paths. Where two fragments meet, a constant is per site, and is to be multiplied by both coverages. The adsorbate's atoms vibrate harmonically on a rigid slab, with imaginary modes and those under 50 cm⁻¹ raised to that, which understates the entropy of what is loosely bound. They leave out the layer's own vibrations and the entropy of its arrangements.", "°C": [200, 300, 400], "forward": {"rev-vdW-DF2_zero_point_change_to_the_top_eV": -0.09, "rev-vdW-DF2_prefactor_over_the_top_at_300_°C_per_s": "1.2e+12", "log10_rate_constant_per_s": {"rev-vdW-DF2": [-5.8, -2.7, -0.4], "r²SCAN+rVV10": [-6.2, -3.0, -0.7], "optB88-vdW": [-6.4, -3.2, -0.9], "RPBE": [-12.1, -7.8, -4.8], "range": [6.3, 5.1, 4.4], "range_without_RPBE": [0.6, 0.5, 0.5]}}, "backward": {"rev-vdW-DF2_zero_point_change_to_the_top_eV": -0.05, "rev-vdW-DF2_prefactor_over_the_top_at_300_°C_per_s": "9.8e+12", "log10_rate_constant_per_s": {"rev-vdW-DF2": [-0.4, 2.0, 3.6], "r²SCAN+rVV10": [-1.9, 0.8, 2.6], "optB88-vdW": [0.5, 2.7, 4.3], "RPBE": [-0.6, 1.9, 3.6], "range": [2.4, 1.9, 1.7], "range_without_RPBE": [2.4, 1.9, 1.7]}}, "from_the_gas": {"about": "Of an ideal gas that is trapped at every collision, and then either leaves or takes this step, on 15 sites a nm². It assumes a free way to where the path begins, which may be a ready hole in the layer, so the real chance may be orders of magnitude lower.", "collisions_per_site_and_s_at_10_Pa": [9900.0, 9000.0, 8300.0], "log10_chance_per_collision_if_the_way_in_is_free": {"rev-vdW-DF2": [-18.3, -15.6, -13.7], "r²SCAN+rVV10": [-18.6, -15.8, -13.8], "optB88-vdW": [-17.8, -15.2, -13.3], "RPBE": [-31.1, -26.2, -22.6], "range": [13.3, 11.0, 9.3], "range_without_RPBE": [0.8, 0.6, 0.5]}}}, "in_rev-vdW-DF2": {"apart": {"SiH3Cl*": "it lies clear of the slab", "H*": "H to 1 Mo and 1 Si", "SiH2Cl*": "Si to 1 Si"}, "along_the_path": {"before": {"eV_against_the_top_on_the_structures_mesh": -0.85, "parting_Si1–H3_Å": 1.52, "bonded": "no bond to the slab"}, "top": {"eV_against_the_top_on_the_structures_mesh": 0.0, "parting_Si1–H3_Å": 1.87, "bonded": "Si to 1 Si; H to 1 Si"}, "after": {"eV_against_the_top_on_the_structures_mesh": -0.98, "parting_Si1–H3_Å": 2.72, "bonded": "Si to 1 Si; H to 1 Mo and 1 Si"}}, "at_the_top": {"bonds_to_the_slab_Å": {"Si1–Si(s)": [2.72], "H3–Si(s)": [1.62]}, "own_bonds_Å": {"Si1–H2": 1.48, "Si1–H3": 1.87, "Si1–H4": 1.48, "Si1–Cl5": 2.05}, "bader_charge_e": -0.23, "bader_charges_e": {"Si1": 2.28, "H2": -0.6, "H3": -0.58, "H4": -0.6, "Cl5": -0.73}, "work_function_eV": {"the_layer_alone": 5.7, "with_it": 5.48}, "wavenumbers_cm-1": "907i 55 72 86 150 210 466 527 563 599 707 888 1528 2197 2227", "to_the_nearest_spectators_Å": ["H4–Cl(l) 2.69", "H2–Cl(l) 2.75", "Si1–Cl(l) 3.38"], "structure_Å": "Si1 0.00 0.00 1.80; H2 0.76 1.17 2.30; H3 0.12 0.80 0.12; H4 0.68 -1.27 2.14; Cl5 -1.93 0.05 2.49; Si(s) -0.27 -0.43 -0.87; Cl(l) 2.45 -3.15 1.38; Cl(l) 2.49 3.13 1.44; Cl(l) -0.87 3.20 1.16"}}, "notes": ["In RPBE the reactant lies above the free molecule at this structure, so barriers and rates from that state mean little there."], "doubts": ["Some of these results are doubtful; see the notes after them."], "notes_on_the_results": {"doubts": ["SiH3Cl*, with the layer, moves an atom of the slab by about 1.36 Å, so it doesn't simply lie on the face as that was cut.", "H*, with the layer, moves an atom of the slab by about 1.33 Å, so it doesn't simply lie on the face as that was cut.", "SiH2Cl*, with the layer, moves an atom of the slab by about 1.36 Å, so it doesn't simply lie on the face as that was cut.", "In rev-vdW-DF2 1 of 5 starts of SiH2Cl* on the clean face didn't stay as they were. The lowest of those became SiHCl* + H*, 0.42 eV below the given state, which may be short-lived.", "The top, with the layer, moves an atom of the slab by about 1.33 Å, so it doesn't simply lie on the face as that was cut."]}, "run_times": ["a search for a fragment's layers with the learned potential PET-MAD (102 atoms): 1,778 s on 16 vCPUs (AMD EPYC).", "anneals by molecular dynamics, and relaxations with a learned potential, and not DFT (94 atoms): 93 s on one shared H100.", "relaxations with a learned potential, and not DFT (94 atoms): 1 s on one shared H100.", "rev-vdW-DF2 relaxation of a slab in our DFT code, 5 runs (94 atoms): 45 to 105 s each on 16 vCPUs (AMD EPYC, Intel Xeon).", "rev-vdW-DF2 single point on a slab in our DFT code, with a search for lower electronic states, 3 runs (94 to 99 atoms): 82 to 233 s each on 16 vCPUs (AMD EPYC, Intel Xeon).", "a search for a fragment's poses with the learned potential PET-MAD (89 atoms): 198 s on 16 vCPUs (AMD EPYC).", "a search for a step's saddles with the learned potential PET-MAD, 2 runs (89 to 99 atoms): 973 to 1,853 s each on 16 vCPUs (AMD EPYC, Intel Xeon).", "a search for a fragment's poses among spectators with the learned potential PET-MAD (99 atoms): 1,065 s on 16 vCPUs (Intel Xeon).", "rev-vdW-DF2 search for a saddle and its ends in our DFT code, with the learned potential PET-MAD choosing the steps (99 atoms): 555 s on 16 vCPUs (Intel Xeon).", "r²SCAN+rVV10 single point on a slab in our DFT code, with a search for lower electronic states, 2 runs (94 to 99 atoms): 91 to 198 s each on 16 vCPUs (AMD EPYC, Intel Xeon).", "optB88-vdW single point on a slab in our DFT code, with a search for lower electronic states, 2 runs (94 to 99 atoms): 32 to 38 s each on 16 vCPUs (AMD EPYC).", "RPBE single point on a slab in our DFT code, with a search for lower electronic states, 2 runs (94 to 99 atoms): 29 s each on 16 vCPUs (AMD EPYC).", "rev-vdW-DF2 force constants of an adsorbate by finite differences in our DFT code (99 atoms): 406 s on 16 vCPUs (AMD EPYC)."]}